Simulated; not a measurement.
{"material": "amorphous Si₇₉Sr₁₄Ba₇ oxynitride with 15% N", "family": "silicate glasses and oxynitrides", "design": {"base": "Si", "second": "Sr", "second_percent": 14, "third": "Ba", "third_percent": 7, "fourth": null, "fourth_percent": 0, "nitrogen": 15}, "nominal_atomic_percent": {"Ba": 2.63, "N": 9.37, "O": 53.11, "Si": 29.64, "Sr": 5.25}, "method": "One cell of this glass, which learned potentials quenched from the melt and DFT then relaxed. One cell's values scatter about the glass's. Springs kept the hot anions from pairing. So fast a quench leaves more disorder than a real glass has, and the composition may really crystallise or unmix. VASP then calculated the cells in r²SCAN+rVV10 at one k-point, without spin. A cell counts as relaxed if no force is over 0.15 eV/Å. A learned potential proposes how the ions follow a strain or a field, and directions in which it slides are pinned. That can leave one cell's modulus a fifth too high. The moduli are Voigt's averages, an upper bound. Neighbours are counted within 1.32 times the cation's usual distance to its three nearest anions, and their means are over the cations. The mean bond length averages each kind of bond's median. The formation energy is from the elements' crystals and molecules, whose runs had their own cutoff and k-meshes, with no correction. The electrons' responses are plain r²SCAN's. The spectrum is of independent electrons on a finer mesh, with the empty bands raised by HSE06's shift. Tauc's line is fitted where α is 30,000 to 200,000 per cm, and no gap is given where it ends well below the cells' lowest transitions. The index is at 633 nm, from ε∞ in a finite field, with that spectrum's dispersion.", "check_against_measurements": {"summary": "Against measurements on dense films and bulk glasses of oxides and oxynitrides, this method's mean error, and its root-mean-square error in a change, were: density 1% low and 5% (45 cases); Young's modulus 18% low and 21% (29 cases); index 1% high and 3% (34 cases); dielectric constant κ 3% low and 37% (76 cases); Tauc gap 13% low and 23% (31 cases, and 1 with no value). Over amorphous materials of all sorts, they were 1% high and 2% for 50 bond lengths, and 1% high and 13% for 53 coordination numbers. No formation energy or thermal conductivity was compared.", "properties": {"density": {"bar": "met", "least_change_taken_as_resolved": "12%"}, "Young's modulus": {"bar": "missed, with an error in a change of 21% (23% among films), against a bar of 11% and 64% for predicting no change", "least_change_taken_as_resolved": "26%"}, "refractive index": {"bar": "missed, with an error in a change of 4.1% among films, against a bar of 3.5% and 19% for predicting no change", "least_change_taken_as_resolved": "7%"}, "dielectric constant κ": {"bar": "missed, with an error in a change of 37% (45% among films), against a bar of 15% and 90% for predicting no change", "least_change_taken_as_resolved": "57%"}, "Tauc gap": {"bar": "missed, with an error in a change of 23%, against a bar of 9% and 39% for predicting no change", "least_change_taken_as_resolved": "26%"}, "mean bond length": {"bar": "missed, with an error in a change of 2.7% among films, against a bar of 2% and 22% for predicting no change", "least_change_taken_as_resolved": "4%"}, "mean coordination number": {"bar": "missed, with an error in a change of 13% (15% among films), against a bar of 10% and 69% for predicting no change", "least_change_taken_as_resolved": "17%"}}}, "atoms_in_the_cell": {"Ba": 3, "N": 10, "O": 53, "Si": 30, "Sr": 5}, "density_g_per_cm3": 3.043, "youngs_modulus_gpa": 71.928, "mean_coordination": 4.711, "mean_bond_length_angstrom": 2.041, "formation_energy_ev_per_atom": -2.705, "static_dielectric_constant": 7.513, "refractive_index": 1.628, "tauc_gap_ev": 5.523, "bulk_modulus_gpa": 58.096, "shear_modulus_gpa": 27.8, "electronic_dielectric_constant": 2.603, "hse06_gap_between_levels_at_gamma_ev": 4.009, "failures": [], "structure_from_the_learned_potential": {"cubic_cell_side_angstrom": 11.4, "positions_angstrom": {"Ba": [[10.066, 5.194, 0.548], [0.589, 1.047, 10.75], [2.75, 5.58, 6.025]], "N": [[5.879, 5.045, 4.277], [7.003, 4.457, 9.067], [0.333, 9.958, 5.64], [3.331, 0.699, 3.5], [5.066, 10.661, 5.582], [3.293, 8.197, 11.399], [8.425, 2.855, 11.295], [0.304, 1.56, 5.686], [1.252, 7.364, 4.993], [4.694, 5.655, 10.354]], "O": [[5.998, 8.421, 6.873], [6.749, 6.907, 2.628], [7.724, 0.5, 4.568], [9.767, 0.387, 0.401], [2.94, 10.716, 10.096], [11.371, 6.102, 2.959], [7.186, 1.92, 6.61], [1.18, 4.506, 9.928], [4.869, 8.18, 9.288], [2.038, 7.617, 2.334], [5.759, 10.883, 2.957], [9.623, 0.013, 6.42], [10.63, 2.889, 8.938], [5.71, 3.159, 10.838], [5.072, 1.317, 8.027], [1.441, 3.254, 7.706], [0.828, 0.385, 7.776], [9.758, 10.563, 3.899], [9.971, 5.685, 5.223], [5.795, 2.287, 4.171], [2.415, 10.579, 1.186], [7.267, 9.384, 1.532], [7.794, 9.566, 5.542], [0.875, 3.31, 0.858], [4.855, 3.427, 6.196], [0.863, 10.992, 3.109], [10.233, 3.896, 3.254], [8.261, 3.039, 4.65], [10.706, 7.69, 6.866], [3.447, 3.836, 4.06], [3.311, 3.685, 0.166], [11.157, 8.649, 3.167], [7.144, 0.501, 0.868], [5.959, 7.56, 0.226], [0.826, 4.336, 4.881], [4.197, 3.745, 8.511], [1.898, 5.858, 0.525], [7.291, 7.193, 8.894], [5.262, 6.077, 7.72], [4.99, 10.351, 0.443], [5.376, 4.856, 1.503], [8.622, 7.33, 0.833], [11.219, 5.145, 7.574], [3.433, 9.638, 3.526], [7.367, 1.705, 9.16], [9.448, 5.714, 9.676], [2.993, 1.635, 6.857], [7.835, 4.517, 2.456], [6.853, 10.856, 7.636], [8.774, 1.931, 2.339], [8.654, 5.847, 7.227], [1.895, 8.44, 7.378], [0.462, 8.1, 0.246]], "Si": [[5.873, 7.529, 8.219], [11.308, 0.046, 6.374], [4.246, 2.55, 7.387], [4.93, 3.67, 4.546], [0.862, 7.425, 3.404], [1.814, 4.325, 0.059], [6.238, 10.689, 1.44], [7.17, 7.772, 1.253], [8.139, 5.771, 8.851], [3.432, 9.99, 0.024], [6.373, 5.283, 2.709], [4.485, 10.91, 4.01], [4.626, 7.365, 10.741], [11.303, 10.038, 3.983], [11.043, 5.028, 4.136], [6.65, 1.041, 7.905], [4.791, 4.33, 0.092], [10.225, 6.164, 6.799], [8.732, 3.323, 3.097], [1.854, 7.496, 0.699], [7.242, 3.045, 10.176], [7.113, 1.908, 4.97], [1.38, 1.822, 6.948], [2.507, 10.805, 2.813], [6.338, 9.976, 6.319], [5.302, 4.905, 8.917], [0.321, 4.0, 8.668], [0.783, 8.346, 6.26], [8.755, 10.827, 5.13], [8.546, 1.408, 0.757]], "Sr": [[9.972, 9.321, 0.948], [9.58, 2.851, 6.789], [7.318, 6.839, 5.198], [1.622, 2.497, 3.408], [3.237, 10.318, 7.802]]}}, "structure_relaxed_by_dft": {"cubic_cell_side_angstrom": 11.352, "positions_angstrom": {"Ba": [[10.026, 5.142, 0.568], [0.617, 1.044, 10.666], [2.788, 5.617, 6.016]], "N": [[5.889, 5.055, 4.301], [6.98, 4.407, 9.018], [0.29, 9.936, 5.602], [3.28, 0.686, 3.513], [5.028, 10.624, 5.571], [3.282, 8.175, 11.343], [8.406, 2.852, 11.249], [0.259, 1.587, 5.625], [1.196, 7.348, 4.974], [4.677, 5.609, 10.331]], "O": [[5.977, 8.349, 6.823], [6.783, 6.884, 2.626], [7.631, 0.487, 4.52], [9.754, 0.397, 0.388], [2.938, 10.697, 10.02], [11.344, 6.035, 2.936], [7.08, 1.871, 6.58], [1.267, 4.502, 9.886], [4.87, 8.138, 9.25], [1.977, 7.654, 2.312], [5.711, 10.85, 2.936], [9.532, 0.043, 6.39], [10.658, 2.89, 8.942], [5.682, 3.123, 10.786], [5.002, 1.287, 8.025], [1.473, 3.271, 7.649], [0.779, 0.413, 7.732], [9.684, 10.552, 3.857], [9.962, 5.66, 5.207], [5.759, 2.308, 4.112], [2.417, 10.55, 1.157], [7.252, 9.355, 1.529], [7.751, 9.516, 5.512], [0.844, 3.31, 0.851], [4.805, 3.403, 6.164], [0.83, 10.884, 3.043], [10.252, 3.825, 3.284], [8.244, 3.005, 4.682], [10.614, 7.689, 6.844], [3.44, 3.873, 4.004], [3.31, 3.65, 0.251], [11.0, 8.571, 3.164], [7.123, 0.513, 0.853], [5.942, 7.519, 0.239], [0.896, 4.333, 4.893], [4.161, 3.701, 8.494], [1.92, 5.845, 0.557], [7.285, 7.142, 8.842], [5.231, 6.023, 7.697], [4.989, 10.313, 0.413], [5.413, 4.815, 1.52], [8.611, 7.305, 0.781], [11.238, 5.179, 7.572], [3.414, 9.579, 3.507], [7.352, 1.675, 9.105], [9.437, 5.636, 9.624], [2.953, 1.603, 6.798], [7.861, 4.501, 2.497], [6.799, 10.763, 7.635], [8.756, 1.911, 2.347], [8.638, 5.759, 7.19], [1.854, 8.426, 7.363], [0.453, 8.068, 0.182]], "Si": [[5.858, 7.472, 8.176], [11.217, 0.082, 6.319], [4.193, 2.524, 7.352], [4.913, 3.692, 4.52], [0.817, 7.395, 3.383], [1.829, 4.314, 0.087], [6.219, 10.654, 1.429], [7.168, 7.743, 1.246], [8.119, 5.715, 8.811], [3.432, 9.96, 11.346], [6.392, 5.264, 2.732], [4.445, 10.867, 4.001], [4.615, 7.326, 10.703], [11.207, 9.979, 3.946], [11.042, 4.983, 4.145], [6.575, 0.997, 7.886], [4.787, 4.293, 0.128], [10.205, 6.14, 6.784], [8.739, 3.286, 3.134], [1.84, 7.485, 0.678], [7.215, 3.012, 10.138], [7.05, 1.899, 4.938], [1.34, 1.849, 6.877], [2.483, 10.748, 2.79], [6.293, 9.908, 6.292], [5.273, 4.851, 8.891], [0.381, 4.015, 8.637], [0.741, 8.334, 6.241], [8.684, 10.799, 5.089], [8.53, 1.409, 0.76]], "Sr": [[9.94, 9.308, 0.872], [9.375, 2.837, 6.954], [7.419, 6.856, 5.133], [1.618, 2.512, 3.358], [3.187, 10.333, 7.713]]}}, "run_times": ["melt and quench on the learned potential PET-MAD-S 1.6 (with VASP's single points, to correct its pressure), 6 runs (96 to 104 atoms): 5,209 to 8,761 s each on 4 vCPUs (AMD EPYC, Intel Xeon).", "r²SCAN+rVV10 relaxation in VASP, 6 runs (96 to 104 atoms): 318 to 802 s each on 16 vCPUs (AMD EPYC, Intel Xeon).", "r²SCAN response to a field in VASP, 4 runs (96 to 104 atoms): 1,364 to 3,123 s each on 16 vCPUs (AMD EPYC, Intel Xeon).", "r²SCAN+rVV10 force constants in VASP, 4 runs (96 to 104 atoms): 475 to 1,116 s each on 16 vCPUs (AMD EPYC, Intel Xeon).", "r²SCAN+rVV10 elastic constants in VASP, 6 runs (96 to 104 atoms): 668 to 1,673 s each on 16 vCPUs (AMD EPYC, Intel Xeon).", "HSE06 levels in VASP, 4 runs (96 to 104 atoms): 243 to 401 s each on 16 vCPUs (AMD EPYC, Intel Xeon).", "r²SCAN optical spectrum in VASP, 4 runs (96 to 104 atoms): 637 to 969 s each on 16 vCPUs (AMD EPYC, Intel Xeon)."]}